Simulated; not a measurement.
{"step": "CHCHCHC* → CCHCHC* + H*", "face": "NiAl(110)", "about": "Part of a network of reactions for the thermal atomic layer deposition of NiAl on itself. The slab was cut from the crystal at rev-vdW-DF2's lattice (a = 2.881 Å), and is 6.2 Å thick, with its lowest 50% of atoms held and Al and Ni outermost. In rev-vdW-DF2 it had the lowest surface energy of 8 endings of 5 low-index faces that aren't polar, each in its smallest cell, at chemical potentials midway between those of the film's equilibria with its two neighbouring solids. In rev-vdW-DF2's tests of this slab with Cl, CO and an adatom, a finer k-mesh than the energies' moved an energy of adsorption by up to 0.02 eV (1.2%), a wider cell (where the site was the same) by 0.01 eV (1.1%), and more held layers by 0.04 eV (2.9%), where the percentages are of those energies' mean size.", "method": "Plane-wave PAW DFT in our DFT code. rev-vdW-DF2 made the structures and vibrations, from starts that learned potentials proposed, and r²SCAN+rVV10, optB88-vdW and RPBE are single points on those structures. optB88-vdW is close kin to rev-vdW-DF2, so their agreement shows little, and RPBE has no dispersion, so it binds large fragments too weakly. A star marks what is adsorbed. Each fragment is alone in its cell on a clean face, where a film that grows is crowded and rough. Energies are electronic, with no zero-point energy unless they say so. The slab is Al32Ni32, with its lowest 32 atoms held, in a cell of 0.94 nm² by 22.5 Å, with a dipole correction. Its k-mesh is 2×2 shifted for structures and 3×3 for energies, which are extrapolated from a Gaussian smearing of 0.2 eV. Each energy had a search for lower electronic states. rev-vdW-DF2's also tested for a magnet, and the other methods have spin only where it found one. Wavenumbers are with the slab held still, so by the reduced mass the stretch of a bond to one of its atoms is too low, by up to about half where that atom is much the lighter. Reactants and products are each at their lowest found, and apart, from runs that aren't among those timed here. Atoms count as bonded within 1.22 times the sum of their covalent radii plus 0.1 Å, and hollows of different stacking aren't told apart.", "search": "The learned potential PET-MAD began 18 scans and 40 guesses with the bonds half made, and refined the lowest, which it also tried at 24 other places. Another learned potential climbed from 32 copies of the lowest tops. DFT tried 1 of the lowest paths, and a lower one may exist. Moves between sites and conformers are taken to be faster than the step. One calculator jumped between all these structures, which is the likely cause of any warning on its trajectory's energy.", "known_errors": ["Against 15 barriers of small molecules on Ru, Rh, Ir and NiAl, derived from measurements (three are those of functionals that match molecular beams, one of them RPBE), the mean absolute error was 0.41 eV (46% of the mean size) in rev-vdW-DF2, 0.50 (55%) in r²SCAN+rVV10, 0.35 (39%) in optB88-vdW and 0.16 (18%) in RPBE. On average rev-vdW-DF2 put the 7 from the gas 0.56 eV (77%) too low, the 5 splittings on the surface 0.29 eV (31%) too low and the 3 recombinations 0.28 eV (22%) too high. In rev-vdW-DF2, 29 differences between them of over 0.2 eV (0.87 on average) were 58% off, and 86% had the right sign. So rev-vdW-DF2 missed our pass mark (0.2 eV and 25%, with differences under 50% off and 85% right in sign). RPBE met it. Trends between faces are barely tested. No measured case had a halogen, a precursor or a large ligand, or was on Mo or a silicide.", "A random 162 steps were searched again on PET-MAD alone, about three times as hard and from another seed. In rev-vdW-DF2 its top was over 0.1 eV lower (about 14% of a typical barrier) in 24, and that much higher in 11. Only 10 of the lower ones were converged saddles that lead to the products, and those were at most 0.5 eV lower.", "As a test of the program alone, VASP made r²SCAN+rVV10 single points on the same structures for 1099 steps of smaller fragments without spin. Its barriers differed from our DFT code's by a mean 0.004 eV (0.6% of their mean size), and by at most 0.03."], "outcome": "The top is a saddle that was converged on DFT's forces, with a negative curvature along its mode. DFT relaxations from its two sides gave the structures before and after it. Those could stop at 0.05 eV/Å, so either may be a shelf and no true minimum.", "top_above_the_reactants_eV": {"rev-vdW-DF2": 0.77, "r²SCAN+rVV10": 0.76, "optB88-vdW": 0.86, "RPBE": 0.8, "range": "0.10 eV, 13% of their mean size (0.10 eV without RPBE)"}, "reaction_energy_eV": {"rev-vdW-DF2": 0.29, "r²SCAN+rVV10": 0.2, "optB88-vdW": 0.4, "RPBE": 0.31, "range": "0.20 eV, 67% of their mean size (0.20 eV without RPBE)", "signs": "agree"}, "rates": {"about": "By transition-state theory, at kT/h over the highest in free energy of the top and the two sides, with no tunnelling, diffusion or count of equivalent paths. Where two fragments meet, a constant is per site, and is to be multiplied by both coverages. The adsorbate's atoms vibrate harmonically on a rigid slab, with imaginary modes and those under 50 cm⁻¹ raised to that, which understates the entropy of what is loosely bound.", "°C": [200, 300, 400], "forward": {"rev-vdW-DF2_zero_point_change_to_the_top_eV": -0.16, "rev-vdW-DF2_prefactor_over_the_top_at_300_°C_per_s": "1.1e+13", "log10_rate_constant_per_s": {"rev-vdW-DF2": [6.5, 7.7, 8.5], "r²SCAN+rVV10": [6.5, 7.7, 8.6], "optB88-vdW": [5.5, 6.9, 7.9], "RPBE": [6.1, 7.4, 8.3], "range": [1.0, 0.8, 0.7], "range_without_RPBE": [1.0, 0.8, 0.7]}}, "backward": {"rev-vdW-DF2_zero_point_change_to_the_top_eV": -0.01, "rev-vdW-DF2_prefactor_over_the_top_at_300_°C_per_s": "8.4e+12", "log10_rate_constant_per_s": {"rev-vdW-DF2": [7.9, 8.9, 9.5], "r²SCAN+rVV10": [7.0, 8.1, 8.9], "optB88-vdW": [8.1, 9.0, 9.6], "RPBE": [7.8, 8.7, 9.4], "range": [1.1, 0.9, 0.7], "range_without_RPBE": [1.1, 0.9, 0.7]}}}, "in_rev-vdW-DF2": {"apart": {"CHCHCHC*": "C to 2 Al and 2 Ni; C to 1 Al; C to 1 Al and 1 Ni", "CCHCHC*": "C to 2 Al and 2 Ni (×2)", "H*": "H to 1 Al and 2 Ni"}, "along_the_path": {"before": {"eV_against_the_top_on_the_structures_mesh": -0.78, "parting_C6–H7_Å": 1.1, "bonded": "C to 2 Al and 2 Ni; C to 1 Al; C to 1 Al and 1 Ni"}, "top": {"eV_against_the_top_on_the_structures_mesh": 0.0, "parting_C6–H7_Å": 1.84, "bonded": "C to 2 Al and 2 Ni; C to 1 Al and 2 Ni; H to 1 Ni"}, "after": {"eV_against_the_top_on_the_structures_mesh": -0.48, "parting_C6–H7_Å": 3.15, "bonded": "C to 2 Al and 2 Ni (×2); H to 1 Al and 2 Ni"}}, "at_the_top": {"bonds_to_the_slab_Å": {"C1–Ni(s)": [1.95, 1.98], "C1–Al(s)": [2.18, 2.2], "C6–Ni(s)": [1.89, 1.91], "C6–Al(s)": [2.16], "H7–Ni(s)": [1.49]}, "own_bonds_Å": {"C1–C2": 1.43, "C2–H3": 1.1, "C2–C4": 1.41, "C4–H5": 1.1, "C4–C6": 1.41}, "bader_charge_e": -2.0, "bader_charges_e": {"C1": -1.14, "C2": -0.03, "H3": 0.04, "C4": -0.02, "H5": 0.04, "C6": -0.82, "H7": -0.07}, "work_function_eV": {"clean": 4.89, "with_it": 4.48}, "d_band_centre_of_the_bonded_atoms_when_clean_eV": -1.53, "largest_move_of_a_slab_atom_Å": 0.33, "wavenumbers_cm-1": "578i 112 223 272 283 342 368 442 446 540 724 781 869 1053 1113 1160 1325 1366 1897 3015 3043", "structure_Å": "C1 0.00 0.00 0.97; C2 -0.49 -0.32 2.27; H3 -0.20 0.27 3.15; C4 -1.38 -1.41 2.39; H5 -1.77 -1.72 3.37; C6 -1.76 -2.02 1.18; H7 -2.39 -3.69 1.62; Al(s) -1.53 1.24 0.03; Al(s) 1.70 -1.06 0.06; Ni(s) 1.01 1.38 0.02; Ni(s) -0.78 -1.31 -0.30; Al(s) -3.32 -1.06 0.03; Ni(s) -2.42 -3.46 0.15"}}, "run_times": ["a search for a fragment's poses with the learned potential PET-MAD (71 atoms): 261 s on 16 vCPUs (AMD EPYC).", "a search for a step's saddles with the learned potential PET-MAD (71 atoms): 515 s on 16 vCPUs (AMD EPYC).", "rev-vdW-DF2 search for a saddle and its ends in our DFT code, with the learned potential PET-MAD choosing the steps (71 atoms): 258 s on 16 vCPUs (AMD EPYC).", "rev-vdW-DF2 relaxation of a slab in our DFT code (64 atoms): 23 s on 16 vCPUs (AMD EPYC).", "rev-vdW-DF2 single point on a slab in our DFT code, with a search for lower electronic states, 3 runs (64 to 71 atoms): 11 to 148 s each on 16 vCPUs (AMD EPYC).", "r²SCAN+rVV10 single point on a slab in our DFT code, with a search for lower electronic states, 2 runs (64 to 71 atoms): 71 to 72 s each on 16 vCPUs (AMD EPYC).", "optB88-vdW single point on a slab in our DFT code, with a search for lower electronic states, 2 runs (64 to 71 atoms): 18 to 26 s each on 16 vCPUs (AMD EPYC).", "RPBE single point on a slab in our DFT code, with a search for lower electronic states, 2 runs (64 to 71 atoms): 17 to 22 s each on 16 vCPUs (AMD EPYC).", "searches for saddles and their ends with a learned potential, and not DFT (71 atoms): 18 s on one shared H100.", "rev-vdW-DF2 force constants of an adsorbate by finite differences in our DFT code, 2 runs (71 atoms): 111 to 182 s each on 16 vCPUs (AMD EPYC)."]}